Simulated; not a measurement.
{"formula": "ScSbSe3", "space_group": "R3m", "property": "Pockels effect", "method": {"name": "r²SCAN perturbation theory for χ⁽²⁾, the Raman tensors and the Born charges, and r²SCAN+rVV10 finite displacements for the vibrations at Γ, in a clamped cell at 0 K and at low optical frequency", "program": "The DFT code, with our own scripts for combining those by Veithen, Gonze and Ghosez's formula", "known_error": "In our tests on three crystals whose gaps in r²SCAN are under 1.5 eV, CdSe's r was 0.9 times the measured one, GaAs's 1.4 times, and CuCl's had the wrong sign."}, "notes": ["r is in Voigt's notation, with x along a and z along c. Symmetry gives the entries that aren't listed, and all change sign in the inverted crystal.", "Each largest value is over all polarisations of the light and directions of the field. The field's sense, which isn't given, is the one that makes r positive, and its parts' signs follow that.", "A field E changes the refractive index n by −n³rE/2.", "The values leave out spin–orbit coupling.", "The remaining notes are on the crystal's structure and ground state.", "Without spin–orbit coupling, a narrow gap in r²SCAN+rVV10 of a compound of Sb, Te, Hg or Tl can be too wide as well as too narrow.", "With spin–orbit coupling a gap in r²SCAN+rVV10 is usually too narrow, so it needn't be nearer the real one than the gap without."], "values": {"largest_r_pm_per_V": 18.8, "largest_n3r_pm_per_V": 849, "largest_n3r_over_the_permittivity_along_the_field_pm_per_V": 40.6, "of_the_largest_r": {"light_polarised": "at θ = 57° from z and φ = −30° from x", "field": "at θ = 75° from z and φ = 150° from x", "electrons_part_pm_per_V": 5.16, "ions_part_pm_per_V": 13.7, "clamped_permittivity_along_the_field": 48.8, "vibrations_that_give_most": [{"frequency_cm-1": 108, "part_pm_per_V": 7.81, "kinetic_energy": "80% on Se and 13% on Sb"}, {"frequency_cm-1": 143, "part_pm_per_V": 2.39, "kinetic_energy": "87% on Se and 13% on Sb"}, {"frequency_cm-1": 55, "part_pm_per_V": 2.35, "kinetic_energy": "44% on Sb, 44% on Se and 12% on Sc"}]}, "of_the_largest_n3r": {"light_polarised": "at θ = 72° from z and φ = −30° from x", "field": "at θ = 87° from z and φ = 150° from x", "refractive_index": 3.624, "r_pm_per_V": 17.8, "electrons_part_pm_per_V": 4.92, "ions_part_pm_per_V": 12.9, "vibrations_that_give_most": [{"frequency_cm-1": 108, "part_pm_per_V": 7.23, "kinetic_energy": "80% on Se and 13% on Sb"}, {"frequency_cm-1": 55, "part_pm_per_V": 3.1, "kinetic_energy": "44% on Sb, 44% on Se and 12% on Sc"}]}, "of_the_largest_n3r_over_the_permittivity": {"light_polarised": "along c", "field": "along c", "refractive_index": 2.985, "r_pm_per_V": 18.7, "electrons_part_pm_per_V": 8.69, "ions_part_pm_per_V": 10.0, "clamped_permittivity_along_the_field": 12.2, "vibrations_that_give_most": [{"frequency_cm-1": 94, "part_pm_per_V": 8.21, "kinetic_energy": "68% on Se and 24% on Sb"}, {"frequency_cm-1": 273, "part_pm_per_V": 1.8, "kinetic_energy": "79% on Sc and 19% on Se"}]}, "r_pm_per_V": {"r33": 18.7, "r22": -13.6, "r51": -9.44, "r13": -0.87}, "electrons_parts_pm_per_V": {"r33": 8.69, "r22": -3.97, "r51": -2.34, "r13": -1.51}, "ions_parts_pm_per_V": {"r33": 10.0, "r22": -9.63, "r51": -7.09, "r13": 0.64}, "refractive_indices_for_light_polarised": {"across c": 3.715, "along c": 2.985}}, "structure": {"cell": {"a": 3.935, "c": 28.501}, "sites": [["Sc", "3a", 0, 0, 0], ["Sb", "3a", 0, 0, 0.2031], ["Se", "3a", 0, 0, 0.38], ["Se", "3a", 0, 0, 0.6077], ["Se", "3a", 0, 0, 0.8157]], "relaxed_in": "r²SCAN+rVV10", "starting_structure": "a calculated one, made by putting other elements into a structure from the Materials Project or the Crystallography Open Database and relaxing it with the learned potential PET-OMat"}, "ground_state": {"method": "r²SCAN+rVV10", "program": "dft", "energy_above_hull_meV_per_atom": 41, "magnetic_order": "none"}, "notes_on_the_results": {"notes": ["The electrons' response keeps r²SCAN's own gap, which is about 1.1 eV on its k-mesh, though a mesh can miss the band edges. The cell is clamped, as above its acoustic resonances, so the part that a piezoelectric strain adds is left out.", "The remaining notes are on the crystal's structure and ground state.", "Another structure of this formula, one from Alexandria in space group P2_1/m, lies 14 meV per atom below the crystal."]}, "run_times": {"this_property": ["r²SCAN DFPT Raman tensors and χ⁽²⁾ with their ground state (5 atoms, 6×6×6 k-mesh, 11×11×11 k-mesh for the density and further k-points of its own for the field's response): 3.1 min on 16 vCPUs (AMD EPYC).", "r²SCAN+rVV10 finite-difference Γ-point phonons with their ground state (5 atoms, 242 k-points): 37 s on 4 vCPUs (AMD EPYC 9R45).", "r²SCAN DFPT permittivity and Born charges with their ground state (5 atoms, 242 k-points, further k-points of its own for the field's response): 21 s on 16 vCPUs (AMD EPYC).", "Together these used 58 vCPU-minutes."]}}